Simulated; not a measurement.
{"formula": "ZnGeAsP", "space_group": "Cc", "property": "surface energy and band edges", "of": {"face": "(1 1 0)", "terminations": ["Zn, with P at 0.56 Å beneath it as cut", "As, with Zn at 0.62 Å, As at 1.24 Å and Ge at 1.91 Å beneath it as cut"]}, "method": {"name": "r²SCAN on a slab, with HSE06 for the band edges that are marked so", "program": "dft", "known_error": "We haven't tested such a face's values against measurement."}, "notes": ["The surface stress is rough: in our test on one face of a metal, it went from 0.8 to 1.9 N/m with the mesh and the thickness.", "The cut breaks 5.9 Zn–As (2.45 Å), 2.9 Ge–As (2.43 Å) and 2.9 Zn–P (2.36 Å) bonds per nm², for the two new faces together.", "The slab's two sides differ, so its energy and stress are their means, and any pair of numbers is in the order of the terminations.", "The slab is bare and stoichiometric. A learned potential (PET-OMat) chose its cut and starting positions, from which r²SCAN relaxed it, with its middle held. A reconstruction may have been missed.", "The remaining notes are on the crystal's structure and ground state.", "The gap in r²SCAN is typically 20 to 30% too narrow, by our tests."], "caution": "Some of these results are doubtful; see the notes after them.", "values": {"mean_surface_energy_J_per_m2": 0.94, "ionisation_energy_eV": null, "electron_affinity_eV": null, "mean_tensile_surface_stress_averaged_over_directions_N_per_m": 1.4, "outer_atoms_move_out_from_slab_middle_A": [{"Zn": -0.73}, {"As": -0.1}]}, "structure": {"cell": {"a": 7.87, "b": 7.863, "c": 6.72, "beta": 125.5}, "sites": [["Zn", "4a", 0, 0.1345, 0], ["Ge", "4a", 0.0136, 0.3798, 0.5001], ["As", "4a", 0.1341, 0.1245, 0.7501], ["P", "4a", 0.1317, 0.3781, 0.2505]], "relaxed_in": "r²SCAN", "starting_structure": "a calculated one from the Open Quantum Materials Database", "slab": {"atoms": 40, "thickness_A": 24.8, "surface_cell": {"a": 5.56, "b": 6.72, "gamma": 114.3}}}, "ground_state": {"method": "r²SCAN", "program": "dft", "energy_above_hull_meV_per_atom": 3, "magnetic_order": "none"}, "notes_on_the_results": {"notes": ["Once relaxed, the slab seems to have an electric field inside, which tilts its levels from one face to the other. So its levels are unreliable, and aren't given as values.", "The slab has no gap, because its faces have states of their own or charge passes between them. Moments or a larger reconstruction could open a gap and lower the energy.", "Another cut of this face gives 0.87 J/m², as the mean of its two sides."]}, "run_times": {"this_property": ["The learned potential PET-OMat, first guess at the structure, which DFT may not use (8 atoms): 10 s on 4 vCPUs (Intel Xeon).", "The learned potential PET-OMat, screening and relaxations of candidate slabs, 3 runs (at most 128 atoms): from 58 s (1 face) to 3.8 min (14 faces) on 16 vCPUs (AMD EPYC), summing to 5.8 min.", "r²SCAN relaxation in a fixed cell, 11 runs (cell with vacuum): from 15 s (24 atoms, 9 k-points, 4 steps) to 3.6 min (40 atoms, 42 k-points, 6 steps) on 16 vCPUs, summing to 11 min.", "r²SCAN single point, 10 runs: from 8 s (8 atoms, 63 k-points) to 34 s (24 atoms, 4 k-points, cell with vacuum) on 4 vCPUs (Intel Xeon), summing to 3.5 min.", "r²SCAN single point, 25 runs: from 9 s (40 atoms, 9 k-points, cell with vacuum) to 13 min (64 atoms, 50 k-points, cell with vacuum) on 16 vCPUs, summing to 40 min.", "r²SCAN single point with band energies, 4 runs (cell with vacuum): from 36 s (40 atoms, 25 k-points, bands at 20 k-points) to 6.9 min (64 atoms, 18 k-points, bands at 22 k-points) on 16 vCPUs, summing to 11 min.", "r²SCAN single point with band energies, 2 runs (8 atoms, bands at 1 k-point): 6 s (45 k-points) and 16 s (100 k-points) on 4 vCPUs (Intel Xeon).", "HSE06 single point with band energies (8 atoms, 100 k-points, bands at 3 k-points): 41 s on 16 vCPUs (AMD EPYC).", "HSE06 single point, 5 runs (cell with vacuum): from 34 s (24 atoms, 4 k-points) to 4.1 min (48 atoms, 6 k-points) on 16 vCPUs, summing to 9.2 min.", "Together these used 21 vCPU-hours.", "These runs were for 6 cuts of its faces together."]}}